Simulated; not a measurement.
{"formula": "SrIr", "space_group": "Cmcm", "property": "electric field gradients and quadrupole couplings", "method": {"name": "r²SCAN", "program": "dft", "known_error": "These runs use's own PAW data, which differ from the ground state's."}, "notes": ["The gradients are for atoms at rest. Vzz is the tensor's principal value of largest size. A coupling is the size of eQVzz/h, for the isotope's tabulated quadrupole moment Q (Stone, IAEA, INDC(NDS)-0833, 2021).", "Spin–orbit coupling is left out, which can move the gradients at and beside Ir. In our tests it moved some heavy elements' by next to nothing, and Bi's in Bi₂Se₃ by over half."], "caution": "Some of these results are doubtful; see the notes after them.", "structure": {"cell": {"a": 4.799, "b": 10.291, "c": 4.523}, "sites": [["Sr", "4c", 0, 0.1462, 0.25], ["Ir", "4c", 0, 0.4618, 0.25]], "relaxed_in": "r²SCAN", "starting_structure": "a calculated one, made by putting other elements into a structure from the Materials Project or the Crystallography Open Database and relaxing it with the learned potential PET-OMat"}, "values": {"sites": {"Sr": {"Vzz_1e21_V_per_m2": 3.74, "asymmetry": 0.17, "isotope": "87Sr", "quadrupole_coupling_size_MHz": 27.6, "highest_NQR_line_MHz": 4.59}, "Ir": {"Vzz_1e21_V_per_m2": -4.27, "asymmetry": 0.94, "Vzz_axis": "along b", "isotope": "191Ir", "quadrupole_coupling_size_MHz": 84.2, "highest_NQR_line_MHz": 47.9}}}, "ground_state": {"method": "r²SCAN", "program": "dft", "energy_above_hull_meV_per_atom": 27, "magnetic_order": "none"}, "notes_on_the_results": {"notes": ["By Löwdin's projections in the DFT code, Ir's d orbitals hold 8.03 electrons, and dxy + dx²−y² − (dxz + dyz)/2 − dz² is −0.35, with z along the axis of Vzz. These counts move charge from anions to cations, so they compare only between sites with like neighbours, and to about 0.03 electron. A positive imbalance makes Vzz more positive, but uneven p orbitals, which aren't counted, often outweigh it.", "The gradient at Ir is less sure than the known error says.", "At Sr, a coarser mesh of k-points may change the gradient by up to a quarter, or by 0.04 × 10²¹ V/m² where it is small.", "Where the asymmetry is near 1, Vzz's sign and axis say little.", "The remaining notes are on the crystal's structure and ground state.", "The crystal lies 27 meV per atom above another structure of this formula, one built by analogy with a form of CaIr, in space group P6_3/mmc."]}, "run_times": {"this_property": ["r²SCAN single point with electric field gradients (4 atoms, 9,216 k-points): 1.9 min on 4 vCPUs (Intel Xeon).", "r²SCAN single point with electric field gradients on a coarser k-mesh as a check (4 atoms, 3,456 k-points): 45 s on 4 vCPUs (Intel Xeon).", "r²SCAN single point (4 atoms, 2,000 k-points): 24 s on 4 vCPUs (AMD EPYC).", "Together these used 12 vCPU-minutes."]}}